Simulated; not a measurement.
{"formula": "SrScZn17", "space_group": "R3m", "property": "plasma frequency and Fermi velocity", "method": {"name": "r²SCAN", "program": "The DFT code and BoltzTraP2 26.3.1", "known_error": "In our tests on 28 metals, its plasma frequencies missed the measured ones by 13% in the median and were mostly too high, most of all in the magnets Fe and FeSn, at 1.7 and 2.6 times the measured."}, "notes": ["BoltzTraP2 interpolated the bands from 552 irreducible k-points. The sums over the Fermi surface are at 300 K, without spin–orbit coupling. The plasma frequency is Drude's, unscreened. All electrons are taken to have one mean free path λ, which isn't calculated. Correlations that make electrons heavier are left out."], "structure": {"cell": {"a": 8.898, "c": 13.008}, "sites": [["Sr", "3a", 0, 0, 0.001], ["Sc", "3a", 0, 0, 0.3299], ["Zn", "3a", 0, 0, 0.5584], ["Zn", "3a", 0, 0, 0.7572], ["Zn", "9b", 0.1671, 0.8329, 0.1493], ["Zn", "9b", 0.1684, 0.8316, 0.4971], ["Zn", "9b", 0.1745, 0.8255, 0.8438], ["Zn", "18c", 0.0395, 0.369, 0.3299]], "relaxed_in": "r²SCAN", "starting_structure": "a calculated one from the Alexandria database"}, "values": {"plasma_frequency_eV": 3.91, "rms_fermi_velocity_1e5_m_per_s": 6.03, "resistivity_times_mean_free_path_1e-16_ohm_m2": 20.9, "lowest_plasma_frequency_eV": 3.64, "highest_plasma_frequency_eV": 4.05, "resistivity_times_mean_free_path_along_best_axis_1e-16_ohm_m2": 19.5, "resistivity_times_mean_free_path_along_worst_axis_1e-16_ohm_m2": 24.3}, "ground_state": {"method": "r²SCAN", "program": "dft", "energy_above_hull_meV_per_atom": 50, "magnetic_order": "none"}, "notes_on_the_results": {"notes": ["The plasma frequency is 4.05 eV in the ab plane and 3.64 along c, with a root mean square of 3.91. On their own k-mesh, these sums have 0.25 states per eV and atom at the Fermi level.", "The resistivity times λ is 19.5 × 10⁻¹⁶ Ω m² in the ab plane and 24.3 along c, with a harmonic mean of 20.9."]}, "run_times": {"this_property": ["r²SCAN single point with band energies, 7 runs (19 atoms, 175 k-points): from 34 s (bands at 44 k-points) to 3.4 min (bands at 552 k-points) on 16 vCPUs (Intel Xeon), summing to 13 min.", "BoltzTraP2, band interpolation and Boltzmann transport, 4 runs (19 atoms, 6 bands): from 3 s (44 irreducible k-points) to 6 s (552 irreducible k-points) on 4 vCPUs (AMD EPYC), summing to 17 s.", "Together these used 3.4 vCPU-hours."]}}